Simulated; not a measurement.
{"formula": "Sc11Fe4", "space_group": "Fm-3m", "property": "relaxed structure and formation energy", "method": {"name": "r²SCAN", "program": "dft", "known_error": "On magnetic metals in our tests, it missed measured formation enthalpies by 0.08 eV per atom and volumes by 2% on average. Its competing phases and elements may have used any of our builds. Put on one zero, their energies agreed within 0.13 meV per atom in nine of ten, but about one magnetic run in fifty ended in another state."}, "notes": ["A learned potential took the relaxation's first steps, and DFT finished it. No distortion of lower symmetry was looked for, except any that an order of spins or orbitals brings, so the crystal may be unstable against one.", "The hull is built from a list of measured and predicted phases of these elements, in the same method. Most of those were relaxed by a learned potential and then loosely by DFT, which in a few left the potential's cell as it was.", "In our tests the cohesive energies of 22 transition metals missed by 0.4 eV per atom on average, and a compound carries its elements' errors in proportion.", "The states at the Fermi level are averaged over about 0.1 eV.", "A label such as Sc1 counts that element's sites, in the structure's order.", "The formation energy is relative to hcp Sc (ferromagnetic in r²SCAN, unlike the real metal; the moments lower that metal by about 40 meV per Sc atom) and ferromagnetic bcc Fe.", "Our list of phases has no other structure of this formula, so none was compared.", "r²SCAN puts the magnetic metals Cr, Fe and Co too low in energy beside many of their compounds, so one that has been made can seem unstable, most of all where that element is among its competing phases. In our tests, the formation energies of CoSb, Co₂P, Zr₂Co, HfCo₂, FeGe, FeSi and Cr₃Si lay about 0.1 to 0.2 eV per atom above measured ones, but those of Pt's alloys with Cr or Fe (CrPt₃, FePt, FePt₃ and Fe₃Pt) lay about as far below.", "r²SCAN can give a metal moments that are too large, or that the real one lacks, and can choose the wrong order."], "structure": {"cell": {"a": 13.388}, "sites": [["Sc", "24e", 0.1944, 0, 0], ["Sc", "32f", 0.1582, 0.1582, 0.1582], ["Sc", "32f", 0.3841, 0.3841, 0.3841], ["Fe", "4a", 0, 0, 0], ["Fe", "4b", 0.5, 0.5, 0.5], ["Fe", "24d", 0, 0.25, 0.25]], "relaxed_in": "r²SCAN", "before_relaxation": {"source": "a guess, made by putting other elements into another crystal's structure, and relaxing or resizing it with learned potentials", "space_group": "Fm-3m", "cell": {"a": 13.403}, "sites": [["Sc", "24e", 0.1929, 0, 0], ["Sc", "32f", 0.1578, 0.1578, 0.1578], ["Sc", "32f", 0.385, 0.385, 0.385], ["Fe", "4a", 0, 0, 0], ["Fe", "4b", 0.5, 0.5, 0.5], ["Fe", "24d", 0, 0.25, 0.25]]}}, "values": {"formation_energy_eV_per_atom": 0.026, "energy_above_hull_meV_per_atom": 92, "cohesive_energy_eV_per_atom": 4.17, "band_gap_eV": 0.0, "states_at_fermi_level_per_eV_per_atom": 0.59, "unenhanced_sommerfeld_coefficient_mJ_per_K2_per_mol_of_atoms": 1.39, "density_g_per_cm3": 3.97, "volume_Å3_per_atom": 20.0, "magnetic_order": "ferrimagnetic", "kind_of_order_is_decided_in_this_method": true, "net_moment_μB_per_formula_unit": 2.08, "dimensions_of_bonding": 3, "is_polar": false, "nearest_neighbours_Å": {"Sc–Fe": 2.6}, "neighbours": {"Sc1": "5 Fe (1 at 2.60 and 4 at 3.43 Å) and 8 Sc (4 at 3.03 and 4 at 3.36 Å)", "Sc2": "3 Fe at 2.74 Å and 9 Sc (3 at 3.03, 3 at 3.13 and 3 at 3.48 Å)", "Sc3": "4 Fe (1 at 2.69 and 3 at 2.98 Å) and 9 Sc (3 at 3.10, 3 at 3.13 and 3 at 3.36 Å)", "Fe1": "6 Sc at 2.60 Å [octahedron]", "Fe2": "8 Sc at 2.69 Å [cube]", "Fe3": "12 Sc (4 at 2.74, 4 at 2.98 and 4 at 3.43 Å) [distorted icosahedron]"}, "lowest_mixture_of_other_formulas": [{"formula": "Sc", "share_of_atoms": 0.6}, {"formula": "ScFe2", "space_group": "Fd-3m", "share_of_atoms": 0.4, "formation_energy_eV_per_atom": -0.164, "structure_is_from": "the Materials Project"}], "energy_above_that_mixture_meV_per_atom": 92}, "notes_on_the_results": {"notes": ["The relaxed crystal is itself among the listed phases, one built by analogy with a form of Sc₁₁Ru₄."]}, "run_times": {"relaxation_and_ground_state": ["The learned potential PET-OMat, first guess at the structure, which DFT may not use (30 atoms): 16 s on 4 vCPUs (AMD EPYC).", "r²SCAN single point (30 atoms, 16 k-points, spin-polarised): 2.1 min on 4 vCPUs (Intel Xeon).", "r²SCAN single point, 4 runs (30 atoms, spin-polarised, light settings): from 54 s (4×4×4 k-mesh) to 9.9 min (5×5×5 k-mesh) on 16 vCPUs (Intel Xeon), summing to 24 min.", "r²SCAN relaxation (30 atoms, 4×4×4 k-mesh, spin-polarised, 6 steps): 61 s on 16 vCPUs (Intel Xeon).", "r²SCAN single point, 27 runs: from 11 s (30 atoms, 5×5×5 k-mesh, light settings) to 6.5 min (60 atoms, 54 k-points, spin-polarised, light settings) on 16 vCPUs, summing to 36 min.", "r²SCAN single point with band energies (30 atoms, 6×6×6 k-mesh, bands at 32 k-points, spin-polarised): 2.0 min on 16 vCPUs (Intel Xeon).", "Together these used 17 vCPU-hours."]}}